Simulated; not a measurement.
{"formula": "KMnF3", "space_group": "Pm-3m", "property": "the elastic constants, and the bulk, shear and Young's moduli", "method": {"name": "small strains, starting from the crystal as relaxed in r²SCAN+D4", "program": "our DFT code", "run_in": "r²SCAN+D4", "as_run": ["Our DFT code strained the relaxed crystal, in r²SCAN+D4."], "in_general": "The cell is strained slightly along each independent direction, its atoms are relaxed, and the elastic constants are read from the stresses, in the ground state's own method and magnetic order. The moduli are Hill's means for a dense polycrystal at 0 K. They say how a perfect crystal gives at first, and nothing of when it yields or breaks. Our DFT code, VASP or ABINIT gives the forces and stresses, and our own scripts fit the constants to them. Outside our DFT code they also relax the atoms, and they correct VASP's stress for its cutoff."}, "notes": ["Our DFT code strained the relaxed crystal, in r²SCAN+D4."], "values": {"bulk_modulus_in_GPa": 71, "shear_modulus_in_GPa": 31, "Young's_modulus_in_GPa": 82}, "structure": {"cell": {"a": 4.179}, "sites": [["K", "1a", 0, 0, 0], ["Mn", "1b", 0.5, 0.5, 0.5], ["F", "3c", 0, 0.5, 0.5]], "relaxed_in": "r²SCAN+D4", "starting_structure": "a measured one from the Crystallography Open Database"}, "notes_on_the_results": {"notes": ["Elastic constants in GPa (atoms relaxed under strains of about 1%): C₁₁ = 128, C₁₂ = 41.8, C₄₄ = 25.1.", "A polycrystal, by Hill's mean: bulk modulus 70.6 GPa, shear modulus 31.2 GPa, Young's modulus 81.7 GPa, Poisson's ratio 0.31.", "A scan of these strained cells with the program dftd4 found no sharp step in D4."]}, "run_times": {"this_calculation": ["Our DFT code, r²SCAN+D4 relaxation in a fixed cell for the elastic constants, 2 runs (10 atoms, 5×5×5 k-mesh, spin-polarised, 1 step): 4 to 7 s each on 16 vCPUs (AMD EPYC).", "Our DFT code, r²SCAN+D4 relaxation in a fixed cell for the elastic constants (10 atoms, 5×5×5 k-mesh, spin-polarised, 1 step): 5 s on 4 vCPUs (AMD EPYC).", "dftd4, D4 dispersion coefficients under strain (10 atoms): 1 s on 4 vCPUs (AMD EPYC).", "Together these used 3.3 vCPU-minutes."]}}